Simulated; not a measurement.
{"step": "CHNH* → HCN* + H*", "face": "Ni₂Al₃(10-11)", "about": "Part of a network of reactions for the thermal atomic layer deposition of Ni2Al3 on itself. The slab was cut from the crystal at rev-vdW-DF2's lattice (a = 4.023, c = 4.895 Å), and is 8.5 Å thick, with its lowest 56% of atoms held and Al outermost. In rev-vdW-DF2 it had the lowest surface energy of 27 endings of 9 low-index faces that aren't polar, each in its smallest cell, at chemical potentials midway between those of the film's equilibria with its two neighbouring solids. In rev-vdW-DF2's tests of this slab with Cl, CO and an adatom, a finer k-mesh than the energies' moved an energy of adsorption by up to 0.01 eV (0.9%), a wider cell (where the site was the same) by 0.01 eV (0.9%), and more held layers by 0.04 eV (2.9%), where the percentages are of those energies' mean size.", "method": "Plane-wave PAW DFT in our DFT code. rev-vdW-DF2 made the structures and vibrations, from starts that learned potentials proposed, and r²SCAN+rVV10, optB88-vdW and RPBE are single points on those structures. optB88-vdW is close kin to rev-vdW-DF2, so their agreement shows little, and RPBE has no dispersion, so it binds large fragments too weakly. A star marks what is adsorbed. Each fragment is alone in its cell on a clean face, where a film that grows is crowded and rough. Energies are electronic, with no zero-point energy unless they say so. The slab is Al60Ni30, with its lowest 50 atoms held, in a cell of 1.21 nm² by 25 Å, with a dipole correction. Its k-mesh is 2×2 shifted for structures and 3×3 for energies, which are extrapolated from a Gaussian smearing of 0.2 eV. Each energy had a search for lower electronic states. rev-vdW-DF2's also tested for a magnet, and the other methods have spin only where it found one. Wavenumbers are with the slab held still, so by the reduced mass the stretch of a bond to one of its atoms is too low, by up to about half where that atom is much the lighter. Reactants and products are each at their lowest found, and apart, from runs that aren't among those timed here. Atoms count as bonded within 1.22 times the sum of their covalent radii plus 0.1 Å, and hollows of different stacking aren't told apart.", "search": "The learned potential PET-MAD began 18 scans and 40 guesses with the bonds half made, and refined the lowest, which it also tried at 24 other places. Another learned potential climbed from 32 copies of the lowest tops. DFT tried 1 of the lowest paths, and a lower one may exist. Moves between sites and conformers are taken to be faster than the step. One calculator jumped between all these structures, which is the likely cause of any warning on its trajectory's energy.", "known_errors": ["Against 15 barriers of small molecules on Ru, Rh, Ir and NiAl, derived from measurements (three are those of functionals that match molecular beams, one of them RPBE), the mean absolute error was 0.41 eV (46% of the mean size) in rev-vdW-DF2, 0.50 (55%) in r²SCAN+rVV10, 0.35 (39%) in optB88-vdW and 0.16 (18%) in RPBE. On average rev-vdW-DF2 put the 7 from the gas 0.56 eV (77%) too low, the 5 splittings on the surface 0.29 eV (31%) too low and the 3 recombinations 0.28 eV (22%) too high. In rev-vdW-DF2, 29 differences between them of over 0.2 eV (0.87 on average) were 58% off, and 86% had the right sign. So rev-vdW-DF2 missed our pass mark (0.2 eV and 25%, with differences under 50% off and 85% right in sign). RPBE met it. Trends between faces are barely tested. No measured case had a halogen, a precursor or a large ligand, or was on Mo or a silicide.", "A random 162 steps were searched again on PET-MAD alone, about three times as hard and from another seed. In rev-vdW-DF2 its top was over 0.1 eV lower (about 14% of a typical barrier) in 24, and that much higher in 11. Only 10 of the lower ones were converged saddles that lead to the products, and those were at most 0.5 eV lower.", "As a test of the program alone, VASP made r²SCAN+rVV10 single points on the same structures for 1099 steps of smaller fragments without spin. Its barriers differed from our DFT code's by a mean 0.004 eV (0.6% of their mean size), and by at most 0.03."], "outcome": "The top is a saddle that was converged on DFT's forces, with a negative curvature along its mode. DFT relaxations from its two sides gave the structures before and after it. Those could stop at 0.05 eV/Å, so either may be a shelf and no true minimum.", "top_above_the_reactants_eV": {"rev-vdW-DF2": 1.84, "r²SCAN+rVV10": 2.0, "optB88-vdW": 1.85, "RPBE": 1.86, "range": "0.16 eV, 8% of their mean size (0.16 eV without RPBE)"}, "reaction_energy_eV": {"rev-vdW-DF2": 0.19, "r²SCAN+rVV10": 0.25, "optB88-vdW": 0.1, "RPBE": 0.22, "range": "0.15 eV, 79% of their mean size (0.15 eV without RPBE)", "signs": "agree"}, "rates": {"about": "By transition-state theory, at kT/h over the highest in free energy of the top and the two sides, with no tunnelling, diffusion or count of equivalent paths. Where two fragments meet, a constant is per site, and is to be multiplied by both coverages. The adsorbate's atoms vibrate harmonically on a rigid slab, with imaginary modes and those under 50 cm⁻¹ raised to that, which understates the entropy of what is loosely bound.", "°C": [200, 300, 400], "forward": {"rev-vdW-DF2_zero_point_change_to_the_top_eV": -0.21, "rev-vdW-DF2_prefactor_over_the_top_at_300_°C_per_s": "1.5e+13", "log10_rate_constant_per_s": {"rev-vdW-DF2": [-4.2, -1.1, 1.1], "r²SCAN+rVV10": [-5.9, -2.5, -0.1], "optB88-vdW": [-4.3, -1.2, 1.0], "RPBE": [-4.5, -1.3, 0.9], "range": [1.7, 1.4, 1.2], "range_without_RPBE": [1.7, 1.4, 1.2]}}, "backward": {"rev-vdW-DF2_zero_point_change_to_the_top_eV": -0.05, "rev-vdW-DF2_prefactor_over_the_top_at_300_°C_per_s": "9.0e+12", "log10_rate_constant_per_s": {"rev-vdW-DF2": [-4.0, -1.0, 1.1], "r²SCAN+rVV10": [-5.1, -1.9, 0.3], "optB88-vdW": [-5.1, -1.9, 0.3], "RPBE": [-4.0, -1.0, 1.1], "range": [1.1, 0.9, 0.8], "range_without_RPBE": [1.1, 0.9, 0.8]}}}, "in_rev-vdW-DF2": {"apart": {"CHNH*": "C to 2 Al; N to 2 Al", "HCN*": "C to 2 Al; N to 2 Al", "H*": "H to 1 Al"}, "along_the_path": {"before": {"eV_against_the_top_on_the_structures_mesh": -1.81, "parting_N3–H4_Å": 1.03, "bonded": "C to 2 Al; N to 2 Al"}, "top": {"eV_against_the_top_on_the_structures_mesh": 0.0, "parting_N3–H4_Å": 1.65, "bonded": "C to 2 Al; N to 2 Al; H to 1 Al"}, "after": {"eV_against_the_top_on_the_structures_mesh": -1.49, "parting_N3–H4_Å": 3.94, "bonded": "C to 2 Al; N to 2 Al; H to 1 Al"}}, "at_the_top": {"bonds_to_the_slab_Å": {"C1–Al(s)": [2.0, 2.11], "N3–Al(s)": [1.86, 1.93], "H4–Al(s)": [1.79]}, "own_bonds_Å": {"C1–H2": 1.1, "C1–N3": 1.44}, "bader_charge_e": -2.7, "bader_charges_e": {"C1": -0.85, "H2": 0.02, "N3": -1.59, "H4": -0.28}, "work_function_eV": {"clean": 3.87, "with_it": 3.97}, "largest_move_of_a_slab_atom_Å": 0.39, "wavenumbers_cm-1": "1231i 222 379 393 498 527 586 643 1002 1143 1252 2924", "structure_Å": "C1 0.00 0.00 1.37; H2 0.37 -0.16 2.40; N3 -1.34 -0.43 1.10; H4 -2.82 0.15 1.52; Al(s) 1.14 -1.20 0.07; Al(s) 0.52 1.52 0.18; Al(s) -2.30 0.76 -0.08; Al(s) -1.66 -1.92 0.04"}}, "run_times": ["a search for a fragment's poses with the learned potential PET-MAD (94 atoms): 176 s on 16 vCPUs (AMD EPYC).", "a search for a step's saddles with the learned potential PET-MAD (94 atoms): 1,001 s on 16 vCPUs (Intel Xeon).", "rev-vdW-DF2 search for a saddle and its ends in our DFT code, with the learned potential PET-MAD choosing the steps (94 atoms): 512 s on 16 vCPUs (AMD EPYC).", "rev-vdW-DF2 relaxation of a slab in our DFT code (90 atoms): 31 s on 16 vCPUs (AMD EPYC).", "rev-vdW-DF2 single point on a slab in our DFT code, with a search for lower electronic states, 3 runs (90 to 94 atoms): 43 to 650 s each on 16 vCPUs (Intel Xeon).", "r²SCAN+rVV10 single point on a slab in our DFT code, with a search for lower electronic states, 2 runs (90 to 94 atoms): 135 to 178 s each on 16 vCPUs (AMD EPYC).", "optB88-vdW single point on a slab in our DFT code, with a search for lower electronic states, 2 runs (90 to 94 atoms): 32 to 51 s each on 16 vCPUs (AMD EPYC).", "RPBE single point on a slab in our DFT code, with a search for lower electronic states, 2 runs (90 to 94 atoms): 42 to 49 s each on 16 vCPUs (AMD EPYC).", "searches for saddles and their ends with a learned potential, and not DFT (94 atoms): 9 s on one shared H100.", "rev-vdW-DF2 force constants of an adsorbate by finite differences in our DFT code (94 atoms): 641 s on 16 vCPUs (Intel Xeon)."]}